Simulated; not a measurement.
{"formula": "CuMnRhO6", "space_group": "C2/c", "property": "magnetic ground state among collinear orders", "method": {"name": "r²SCAN+U (U = 3 eV on Cu and 1.7 eV on Mn)", "program": "dft", "known_error": "On oxides and halides with a U in our tests, it told rightly whether a magnet has a net moment or is an antiferromagnet in 158 of 184, missed measured ordered moments by 0.3 μB on average, and gave an order to 10 of 11 that really have none. Its competing phases and elements may have used any of our builds. Put on one zero, their energies agreed within 0.13 meV per atom in nine of ten, but about one magnetic run in fifty ended in another state."}, "notes": ["The moments are spins alone, and a site's is that within a sphere whose radius is about 0.4 of its atom's shortest bond. That holds only a third to three quarters of a 4d or 5d ion's spin.", "A label such as O2 counts that element's sites, in the structure's order.", "Where Cu is beyond divalent, the gap and the moments can be false: r²SCAN with a U gave both to LaCuO₃, whose films are paramagnetic metals (Wang et al., arXiv:2504.07369, 2025).", "With a U, an order of the d orbitals can distort a crystal far more than it really does."], "caution": "Some of these results are doubtful; see the notes after them.", "structure": {"cell": {"a": 5.051, "b": 8.37, "c": 8.664, "beta": 94.59}, "sites": [["Cu", "4a", 0, 0, 0], ["Mn", "4e", 0, 0.329, 0.25], ["Rh", "4e", 0, 0.666, 0.25], ["O", "8f", 0.125, 0.4953, 0.1316], ["O", "8f", 0.1554, 0.173, 0.1293], ["O", "8f", 0.1688, 0.1743, 0.6311]], "relaxed_in": "r²SCAN+U (U = 3 eV on Cu and 1.7 eV on Mn)", "starting_structure": "a calculated one from the Alexandria database"}, "values": {"magnetic_order": "antiferromagnetic", "kind_of_order_is_decided_in_this_method": true, "net_moment_μB_per_formula_unit": 0.0, "site_moments_μB": {"Cu": [0.73, -0.73], "Mn": [2.53, -2.53], "Rh": [0.92, -0.92], "O2": [0.18, -0.18], "O3": [0.09, -0.09], "O1": [0.34, -0.34]}, "list_of_orders": [{"order": "the ground state's order (spins opposed in all of the Mn–Rh pairs at 2.82 Å, none at 2.88 Å, none of the Cu–Rh pairs at 3.50 Å, half of the Cu–Mn pairs at 3.51 Å and all of the Cu–Rh pairs at 3.54 Å)", "energy_meV_per_magnetic_atom": -46}, {"order": "Cu opposed to Mn (spins opposed in all of the Mn–Rh pairs at 2.82 Å, all at 2.88 Å, none of the Cu–Rh pairs at 3.50 Å, all of the Cu–Mn pairs at 3.51 Å and none of the Cu–Rh pairs at 3.54 Å)", "energy_meV_per_magnetic_atom": -37}, {"order": "spins opposed in none of the Mn–Rh pairs at 2.82 Å, all at 2.88 Å, none of the Cu–Rh pairs at 3.50 Å, half of the Cu–Mn pairs at 3.51 Å and all of the Cu–Rh pairs at 3.54 Å", "energy_meV_per_magnetic_atom": -35}, {"order": "Cu opposed to Mn and Rh (spins opposed in none of the Mn–Rh pairs at 2.82 Å, none at 2.88 Å, all of the Cu–Rh pairs at 3.50 Å, all of the Cu–Mn pairs at 3.51 Å and all of the Cu–Rh pairs at 3.54 Å)", "energy_meV_per_magnetic_atom": -3.8}, {"order": "parallel spins", "energy_meV_per_magnetic_atom": 0}]}, "ground_state": {"method": "r²SCAN+U", "program": "dft", "energy_above_hull_meV_per_atom": 145}, "notes_on_the_results": {"notes": ["By their coarse meshes of k-points, the list's energies can be several meV off.", "The crystal's relaxation began in space group P-31c with 18 atoms in the primitive cell, and didn't keep that symmetry.", "Spins are opposed in all of the Mn–Rh pairs at 2.82 Å and in none at 2.87 Å.", "This is the lowest state found from 29 collinear starts. The list's distances and energies, per Cu or Mn or Rh atom, are from rougher runs with fewer k-points, on the structure relaxed from parallel spins. With the two compared states relaxed and with the full k-points, this state lies 62 meV per Cu or Mn or Rh atom below parallel spins. The list leaves out further states, from −31 up.", "The electrons with a U may settle in several states, and this is the lowest that a search found in this cell. The orbitals with a U have less symmetry than the starting structure, and the atoms were free to follow.", "The crystal has moments on Rh, which has no U, and in our tests on such compounds so narrow a gap in r²SCAN+U was typically a seventh of HSE06's.", "The ground state leaves out spin–orbit coupling, which is strong on Rh, and can change or remove the moments, and with them the order and any gap."]}}